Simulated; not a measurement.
{"formula": "K2CdO2", "space_group": "Pbcn", "property": "band gap", "method": {"name": "HSE06, without phonons or spin–orbit coupling, but for the values that name the coupling", "program": "dft", "known_error": "In our tests on 31 oxides and halides of Zn, Cd, Ga, In, Ge, Sn or Sb, HSE06's gap was nearly always narrower than the measured one, by 0.55 eV on average."}, "notes": ["Coordinates of k are in the reciprocal axes of the conventional cell."], "caution": "The crystal's structure or ground state is in some doubt; see the notes after the results.", "structure": {"cell": {"a": 9.974, "b": 6.173, "c": 6.196}, "sites": [["K", "8d", 0.1554, 0.102, 0.1087], ["Cd", "4c", 0, 0.5388, 0.25], ["O", "8d", 0.0992, 0.3003, 0.4794]], "relaxed_in": "r²SCAN", "starting_structure": "a measured one from the Crystallography Open Database"}, "values": {"band_gap_eV": 2.73, "gap_type": "indirect", "valence_top_at": "zone-boundary point k = (0.5, 0.5, 0)", "conduction_bottom_at": "Γ", "least_direct_gap_eV": 2.78, "least_direct_gap_at": "Γ", "band_gap_with_spin_orbit_eV": 2.73}, "ground_state": {"method": "r²SCAN", "program": "dft", "energy_above_hull_meV_per_atom": 0, "band_gap_eV": 1.83, "magnetic_order": "none"}, "notes_on_the_results": {"notes": ["Spin–orbit coupling doesn't change the gap in r²SCAN on this structure, and so is taken not to change HSE06's.", "The remaining notes are on the crystal's structure and ground state.", "Learned potentials relaxed some other structures of this formula and put them higher, and DFT didn't calculate them, so one may still be lower."]}, "run_times": {"this_property": ["HSE06 single point with band energies (20 atoms, 24 k-points, bands at 4 k-points): 31 s on 16 vCPUs (Intel Xeon).", "r²SCAN+SOC single point with band energies (20 atoms, 24 k-points, with a search for the band edges over many further k-points): 23 s on 16 vCPUs (AMD EPYC).", "Together these used 14 vCPU-minutes.", "Of these, the runs added for a study of the band edges with spin–orbit coupling (methods run: r²SCAN+SOC) used 6.1 vCPU-minutes.", "A calculation may also rest on runs that weren't added for it."]}}